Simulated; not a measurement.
{"formula": "C10H9N3OS", "space_group": "P-1", "property": "Bader charges", "method": {"name": "r²SCAN+rVV10, with Bader's analysis of the density", "program": "our DFT code", "known_error": "In our tests on over 100 crystals, our DFT code's and VASP's mean charges of an element differed by 0.01 e in the median, and by about 0.3 e at most, in perchlorates, where our DFT code's match a calculation with all the electrons."}, "notes": ["Sites are numbered by element in the order of the structure's list, and are given only where an element's atoms differ by 0.05 e or more.", "A Bader charge is not an oxidation state: in a salt it's usually smaller, and in an alloy it also counts how the atoms share the space.", "Our own script averages the atoms' charges, and gives any maximum of the density on a bond between two like atoms of a non-metal or metalloid to those atoms.", "The remaining notes are on the crystal's structure and ground state.", "In a crystal of molecules, the gap in r²SCAN+rVV10 was typically 35 to 45% narrower than by G₀W₀ in our tests."], "values": {"mean_charges_e": {"C": 0.23, "H": 0.22, "O": -1.27, "N": -1.01, "S": 0.0}, "charges_of_unlike_sites_e": {"C1": -0.03, "C2": 0.77, "C3": 0.01, "C4": -0.03, "C5": 0.42, "C6": -0.04, "C7": -0.04, "C8": 0.01, "C9": 1.29, "C10": -0.04, "H1": 0.05, "H2": 0.48, "H3": 0.54, "H4": 0.09, "H5": 0.07, "H6": 0.05, "H7": 0.51, "H8": 0.12, "H9": 0.08, "N1": -0.85, "N2": -0.88, "N3": -1.3}, "mean_basin_volumes_Å3": {"C": 9.9, "H": 5.1, "O": 16.5, "N": 12.8, "S": 31.8}}, "structure": {"cell": {"a": 5.986, "b": 7.452, "c": 11.151, "alpha": 93.74, "beta": 101.26, "gamma": 94.67}, "sites": [["C", "2i", 0.0098, 0.12, 0.1764], ["C", "2i", 0.0282, 0.6649, 0.1862], ["C", "2i", 0.0301, 0.2234, 0.3884], ["C", "2i", 0.0827, 0.8804, 0.7189], ["C", "2i", 0.0709, 0.7762, 0.5033], ["C", "2i", 0.2143, 0.2238, 0.177], ["C", "2i", 0.233, 0.3299, 0.3877], ["C", "2i", 0.2943, 0.8266, 0.4972], ["C", "2i", 0.3182, 0.7943, 0.3745], ["C", "2i", 0.3248, 0.3295, 0.2827], ["H", "2i", 0.0785, 0.9614, 0.9059], ["H", "2i", 0.1662, 0.6225, 0.0361], ["H", "2i", 0.219, 0.2701, 0.6416], ["H", "2i", 0.2413, 0.9623, 0.7195], ["H", "2i", 0.2857, 0.2258, 0.0948], ["H", "2i", 0.3172, 0.4144, 0.4697], ["H", "2i", 0.3536, 0.7298, 0.1678], ["H", "2i", 0.4312, 0.8749, 0.5726], ["H", "2i", 0.4827, 0.412, 0.2823], ["O", "2i", 0.4885, 0.8084, 0.3257], ["N", "2i", 0.0496, 0.2884, 0.61], ["N", "2i", 0.0956, 0.7294, 0.3087], ["N", "2i", 0.1912, 0.6873, 0.1217], ["S", "2i", 0.239, 0.4274, 0.8706]], "relaxed_in": "r²SCAN+rVV10", "starting_structure": "a measured one from the Crystallography Open Database"}, "ground_state": {"method": "r²SCAN+rVV10", "program": "our DFT code", "energy_above_hull_meV_per_atom": 216, "magnetic_order": "none"}, "notes_on_the_results": {"notes": ["The basins leave out 4% of the cell, where the density is under 0.001 electrons per bohr³.", "The remaining notes are on the crystal's structure and ground state.", "Its volume ends 6% smaller than in the measured structure from which it began. The calculation leaves out thermal and zero-point expansion."]}, "run_times": {"this_property": ["Our DFT code, r²SCAN+rVV10 single point with Bader charges (48 atoms, 84 k-points): 31 s on 16 vCPUs (Intel Xeon)."]}}